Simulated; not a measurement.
{"formula": "C15H13N3O3", "space_group": "P-1", "property": "orbital make-up of the electronic states", "method": {"name": "r²SCAN+rVV10, with Löwdin's projections of the states", "program": "our DFT code", "known_error": "In our tests on 61 crystals, our DFT code and VASP agreed within 0.05 eV on a centre and 1 point on a share nine times in ten, but another choice of orbitals often changes a share by 10 to 60% of itself, and typically moves a centre by 0.1 eV, or by 0.3 for an early metal's d and 0.7 for a metal's p."}, "notes": ["Our DFT code projects the states on free atoms' orbitals, made orthogonal by Löwdin's method, and our own script averages over energy, so counts and shares are approximate.", "A shell's centre is the mean energy of the middle 80% of its filled states, over all its element's atoms, and its marks are the means around their 10% and 90% points. Its count includes its share of the bonds, so a formally empty shell has one too.", "What a shell has below the lowest energy that is counted, as in the 2s bands of N, O and F, is left out, so its count can be short.", "Energies are from the valence-band top, and states are counted down to −12 eV. A shell may have gaps between its marks, so its centre is a mean and needn't be a level. Weight in a distant band can pull a mark far out, and the centre too.", "The shares of the highest filled and the lowest empty state are means over any states that are degenerate with them. Those within 0.3 eV can differ, since a flatter band nearby can outweigh that state.", "The rest of the states lies in shells that aren't named, such as most elements' outer s, or in no orbital, as between the atoms."], "caution": "The crystal's structure or ground state is in some doubt; see the notes after the results.", "structure": {"cell": {"a": 6.778, "b": 9.612, "c": 11.086, "alpha": 71.92, "beta": 79.43, "gamma": 74.06}, "sites": [["C", "2i", 0.0217, 0.2862, 0.4509], ["C", "2i", 0.0474, 0.6672, 0.4368], ["C", "2i", 0.1004, 0.3012, 0.6512], ["C", "2i", 0.1796, 0.9811, 0.172], ["C", "2i", 0.2243, 0.211, 0.4288], ["C", "2i", 0.229, 0.5911, 0.3811], ["C", "2i", 0.306, 0.2254, 0.6285], ["C", "2i", 0.3229, 0.7161, 0.9651], ["C", "2i", 0.3262, 0.5166, 0.1766], ["C", "2i", 0.325, 0.2169, 0.992], ["C", "2i", 0.3648, 0.1812, 0.5175], ["C", "2i", 0.4036, 0.8294, 0.876], ["C", "2i", 0.4072, 0.3309, 0.9043], ["C", "2i", 0.4163, 0.6354, 0.0763], ["C", "2i", 0.4208, 0.1359, 0.1024], ["H", "2i", 0.0436, 0.0746, 0.1631], ["H", "2i", 0.1517, 0.8899, 0.2552], ["H", "2i", 0.1886, 0.6884, 0.9466], ["H", "2i", 0.1874, 0.1945, 0.9731], ["H", "2i", 0.2154, 0.9413, 0.0865], ["H", "2i", 0.24, 0.4644, 0.1362], ["H", "2i", 0.2725, 0.1751, 0.3423], ["H", "2i", 0.3335, 0.8917, 0.7884], ["H", "2i", 0.329, 0.3954, 0.8202], ["H", "2i", 0.3816, 0.5427, 0.4103], ["H", "2i", 0.4144, 0.2008, 0.6972], ["H", "2i", 0.4466, 0.4305, 0.2284], ["H", "2i", 0.523, 0.1233, 0.4973], ["O", "2i", 0.0512, 0.7133, 0.7444], ["O", "2i", 0.3, 0.6211, 0.6169], ["O", "2i", 0.3519, 0.024, 0.1949], ["N", "2i", 0.0137, 0.3546, 0.7527], ["N", "2i", 0.1176, 0.6811, 0.6432], ["N", "2i", 0.1813, 0.5818, 0.2713]], "relaxed_in": "r²SCAN+rVV10", "starting_structure": "a measured one from the Crystallography Open Database"}, "values": {"filled_shells": {"C 2p": {"electrons_per_atom": 2.8, "centre_eV": -5.06, "lower_mark_eV": -9.3, "upper_mark_eV": -1.2}, "H 1s": {"electrons_per_atom": 0.7, "centre_eV": -5.83, "lower_mark_eV": -9.6, "upper_mark_eV": -3.1}, "O 2p": {"electrons_per_atom": 4.3, "centre_eV": -4.19, "lower_mark_eV": -8.7, "upper_mark_eV": -1.6}, "N 2p": {"electrons_per_atom": 2.6, "centre_eV": -5.77, "lower_mark_eV": -9.5, "upper_mark_eV": -1.3}}, "shares_within_0.3_eV_of_the_valence_band_top_percent": {"C 2p": 71, "O 2p": 23, "H 1s": 3, "N 2p": 1, "the rest": 1}, "shares_within_0.3_eV_of_the_conduction_band_bottom_percent": {"O 2p": 35, "C 2p": 34, "N 2p": 28, "the rest": 3}, "shares_of_the_highest_filled_state_percent": {"C 2p": 72, "O 2p": 22, "H 1s": 3, "N 2p": 1, "the rest": 2}, "shares_of_the_lowest_empty_state_percent": {"O 2p": 35, "C 2p": 34, "N 2p": 27, "the rest": 3}}, "ground_state": {"method": "r²SCAN+rVV10", "program": "our DFT code", "energy_above_hull_meV_per_atom": 333, "magnetic_order": "none"}, "notes_on_the_results": {"notes": ["The remaining notes are on the crystal's structure and ground state.", "In our tests on crystals of molecules, so narrow a gap in r²SCAN+rVV10 was typically 25 to 40% narrower than HSE06's, which may itself be too narrow."]}, "run_times": {"this_property": ["Our DFT code, r²SCAN+rVV10 single point with density of states (68 atoms, 36 k-points, 378-point k-mesh for the density of states): 2.1 min on 16 vCPUs (AMD EPYC)."]}}